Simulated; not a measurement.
{"formula": "FrCrF5", "space_group": "Pnma", "property": "electric field gradients and quadrupole couplings", "method": {"name": "r²SCAN+U (U = 1 eV on Cr)", "program": "dft", "known_error": "In our tests on 74 crystals, none a known magnet or with a U, 83 quadrupole couplings lay typically 10% from the measured ones, but small ones can be far off, and in four salts with nearly degenerate d orbitals Fe's Mössbauer splittings were mostly 1.6 to 3 times too large."}, "notes": ["The gradients are for atoms at rest. Vzz is the tensor's principal value of largest size. A coupling is the size of eQVzz/h, for the isotope's tabulated quadrupole moment Q (Stone, IAEA, INDC(NDS)-0833, 2021). A site's number counts its element's sites in the structure's order.", "We haven't compared a gradient at Fr with measurement, so the known error doesn't cover it.", "The gradients are those of the magnetic state, whose order, uneven filling of the orbitals or slight distortion can give a site a gradient or an asymmetry that the structure's symmetry forbids. Where it makes a site's atoms differ, the largest is given. An NQR line leaves out the hyperfine field of that order, which would split it.", "The values leave out spin–orbit coupling.", "The remaining notes are on the crystal's structure and ground state.", "Nearly all the compounds of Fr from which the hull is built are copies of like elements' compounds, so a missing competing phase is likelier than usual.", "In our tests on five chlorides and bromides, the gap in r²SCAN with a U was up to 1.5 eV too narrow. We have tested no fluoride, whose gap may be several eV too narrow.", "r²SCAN+U can choose the wrong magnetic order, or give one to a crystal that really has none."], "caution": "Some of these results are doubtful; see the notes after them.", "values": {"sites": {"Fr": {"Vzz_1e21_V_per_m2": 5.5, "asymmetry": 0.36}, "Cr": {"Vzz_1e21_V_per_m2": -7.77, "asymmetry": 0.84, "Vzz_axis": "along b", "isotope": "53Cr", "quadrupole_coupling_size_MHz": 28.2, "highest_NQR_line_MHz": 15.7}, "F1": {"Vzz_1e21_V_per_m2": 15.1, "asymmetry": 0.14}, "F2": {"Vzz_1e21_V_per_m2": 10.1, "asymmetry": 0.64}, "F3": {"Vzz_1e21_V_per_m2": 10.0, "asymmetry": 0.65}, "F4": {"Vzz_1e21_V_per_m2": 11.0, "asymmetry": 0.48}}}, "structure": {"cell": {"a": 10.738, "b": 5.741, "c": 8.103}, "sites": [["Fr", "4c", 0.1873, 0.25, 0.3587], ["Cr", "4c", 0.0403, 0.25, 0.8455], ["F", "4a", 0, 0, 0], ["F", "4c", 0.1867, 0.25, 0.9486], ["F", "4c", 0.377, 0.25, 0.6933], ["F", "8d", 0.0779, 0.0304, 0.6985]], "relaxed_in": "r²SCAN+U (U = 1 eV on Cr)", "starting_structure": "a guess, made by putting other elements into another crystal's structure, with its cell estimated from like compounds, by learned potentials and a fit to DFT's volumes"}, "ground_state": {"method": "r²SCAN+U", "program": "dft", "energy_above_hull_meV_per_atom": 0, "magnetic_order": "antiferromagnetic"}, "notes_on_the_results": {"notes": ["By Löwdin's projections, Cr's d orbitals hold 3.94 electrons, and dxy + dx²−y² − (dxz + dyz)/2 − dz² is −0.40, with z along the axis of Vzz. These counts move charge from anions to cations, so they compare only between sites with like neighbours, and to about 0.03 electron. A positive imbalance makes Vzz more positive, but uneven p orbitals, which aren't counted, often outweigh it.", "Where the asymmetry is near 1, Vzz's sign and axis say little.", "The remaining notes are on the crystal's structure and ground state.", "The crystal's relaxation began in space group Pmc2_1 with 28 atoms in the primitive cell, and ended within 0.03 Å of the higher symmetry of space group Pnma.", "The electrons with a U may settle in several states, and this is the lowest that a search found in this cell."]}, "run_times": {"this_property": ["r²SCAN+U single point with electric field gradients (28 atoms, 90 k-points, spin-polarised): 83 s on 16 vCPUs (Intel Xeon).", "r²SCAN+U single point (28 atoms, 90 k-points, spin-polarised): 2.1 min on 16 vCPUs (Intel Xeon).", "Together these used 55 vCPU-minutes."]}}